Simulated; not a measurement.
{"formula": "RbLaCuO3", "space_group": "C2/m", "property": "band gap", "method": {"name": "HSE06, without phonons or spin–orbit coupling", "program": "dft", "known_error": "In our tests on nine magnetic oxides of copper, HSE06's gap was always wider than the measured one, by 1.4 eV on average."}, "notes": ["Whether the gap is direct is judged in the zone of the magnetic cell, which is twice as large as the crystal's primitive cell and folds its bands.", "Excitations within a partly filled d shell can absorb light far below this gap.", "The remaining notes are on the crystal's structure and ground state.", "r²SCAN can choose the wrong magnetic order, or give one to a crystal that really has none."], "structure": {"cell": {"a": 13.297, "b": 3.963, "c": 7.709, "beta": 105.34}, "sites": [["Rb", "4i", 0.14, 0, 0.0623], ["La", "4i", 0.15, 0, 0.5805], ["Cu", "4i", 0.4912, 0, 0.7051], ["O", "4i", 0.0084, 0, 0.305], ["O", "4i", 0.3392, 0, 0.6287], ["O", "4i", 0.3591, 0, 0.2327]], "relaxed_in": "r²SCAN", "starting_structure": "a calculated one from the Alexandria database"}, "values": {"band_gap_eV": 3.29, "gap_type": "indirect", "least_direct_gap_eV": 3.39, "sizes_of_the_largest_moments_within_atomic_spheres_μB": {"Cu": 0.63}}, "ground_state": {"method": "r²SCAN", "program": "dft", "energy_above_hull_meV_per_atom": 0, "band_gap_eV": 1.15, "magnetic_order": "antiferromagnetic"}, "run_times": {"this_property": ["HSE06 single point with band energies (24 atoms, 18 k-points, bands at 7 k-points, spin-polarised): 2.4 min on 16 vCPUs (Intel Xeon)."]}}